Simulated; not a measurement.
{"formula": "Bi2CdS4", "space_group": "C2/m", "property": "the gap and the moments in a hybrid functional", "method": {"name": "a hybrid functional, starting from the crystal as relaxed in r²SCAN+rVV10", "program": "dft", "settings": {"hybrid": "r2SCAN0"}, "run_in": "r²SCAN0", "as_run": ["The DFT code calculated the crystal as relaxed in r²SCAN+rVV10, with no atom moved, in r²SCAN0, which has 25% exact exchange at every range, with the rest of exchange and correlation from r²SCAN."], "in_general": "Bands and any moments are made self-consistent in the hybrid from the ground state's magnetic order, with atoms held and without spin–orbit coupling. The less a crystal screens, the more exact exchange it needs. In our tests against 125 nonmagnetic solids' measured gaps, HSE06 was mostly nearer where PBE0 gave under 5 eV, which averaged 0.5 too wide. PBE0 was nearer above. Beyond 6.5 eV both fell short. The DFT code gives the levels and the moments, and our own scripts find the band edges among them.", "caveats": ["Spin–orbit coupling, which is left out, may narrow this gap. In our tests on 266 insulators with bismuth, pooled over methods from PBE and r²SCAN to hybrids and G₀W₀, it took 0.45 eV off the gap in the median, and up to 1.7."]}, "notes": ["The DFT code calculated the crystal as relaxed in r²SCAN+rVV10, with no atom moved, in r²SCAN0, which has 25% exact exchange at every range, with the rest of exchange and correlation from r²SCAN."], "values": {"band_gap_by_r²SCAN0_in_eV": 2.8}, "structure": {"cell": {"a": 13.032, "b": 3.976, "c": 14.695, "beta": 116.31}, "sites": [["Bi", "4i", 0.2157, 0, 0.3683], ["Bi", "4i", 0.3485, 0, 0.1414], ["Cd", "2a", 0, 0, 0], ["Cd", "2c", 0, 0, 0.5], ["S", "4i", 0.0054, 0, 0.1762], ["S", "4i", 0.1761, 0, 0.6828], ["S", "4i", 0.3348, 0, 0.9573], ["S", "4i", 0.3933, 0, 0.5565]], "relaxed_in": "r²SCAN+rVV10", "starting_structure": "a calculated one from the Open Quantum Materials Database"}, "notes_on_the_results": {"notes": ["Band gap (r²SCAN0): 2.80 eV, indirect, from a point near k = (0.01, 0.19, 0.01) to a point near k = (0.67, 0, 0). The least direct gap is 2.96 eV, at a point near k = (0.67, 0, 0). Spin–orbit coupling, which is left out, may narrow this gap. In our tests on 266 insulators with bismuth, pooled over methods from PBE and r²SCAN to hybrids and G₀W₀, it took 0.45 eV off the gap in the median, and up to 1.7. r²SCAN+rVV10's own gap is 1.62 eV, and its least direct gap is 1.78 eV. Here k is in the reciprocal axes of the conventional cell."]}, "run_times": {"this_calculation": ["r²SCAN0 single point with band energies (14 atoms, 36 k-points, bands at 12 k-points): 36 s on 16 vCPUs (AMD EPYC)."]}}